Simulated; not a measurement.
{"formula": "LaRh6Sn4", "space_group": "P-6m2", "property": "relaxed structure and formation energy", "method": {"name": "r²SCAN", "program": "dft", "known_error": "On alloys and other crystals with few anions or none in our tests, it missed measured formation enthalpies by 0.05 eV per atom and volumes by 1.5% on average. Its competing phases and elements may have used any of our builds. Put on one zero, their energies agreed within 0.13 meV per atom in nine of ten, but about one magnetic run in fifty ended in another state."}, "notes": ["A learned potential took the relaxation's first steps, and DFT finished it. No distortion of lower symmetry was looked for, except any that an order of spins or orbitals brings, so the crystal may be unstable against one.", "The values with spin–orbit coupling rest on a further run, with no atom moved. All the others leave it out.", "The hull is built from a list of measured and predicted phases of these elements, in the same method. Most of those were relaxed by a learned potential and then loosely by DFT, which in a few left the potential's cell as it was.", "In our tests the cohesive energies of 22 transition metals missed by 0.4 eV per atom on average, and a compound carries its elements' errors in proportion.", "The states at the Fermi level are averaged over about 0.1 eV.", "A label such as Rh1 counts that element's sites, in the structure's order.", "The formation energy is relative to double hcp La, fcc Rh and grey Sn.", "Our list of phases has no other structure of this formula, so none was compared.", "r²SCAN puts grey tin, the reference for Sn, about 0.1 eV per atom too far below white tin, the metal (against the real difference in Mehl et al., arXiv:2010.07168). So a metal's formation energy can be about 0.1 eV too high for each Sn atom, as our fit to measured intermetallics also finds, with a wide scatter. That changes its energy above the hull only where elemental Sn is a competing phase."], "structure": {"cell": {"a": 7.574, "c": 4.085}, "sites": [["La", "1a", 0, 0, 0], ["Rh", "3j", 0.5333, 0.4667, 0], ["Rh", "3k", 0.2026, 0.7974, 0.5], ["Sn", "1c", "1/3", "2/3", 0], ["Sn", "3k", 0.8024, 0.1976, 0.5]], "relaxed_in": "r²SCAN", "before_relaxation": {"source": "a guess, made by putting other elements into another crystal's structure, and relaxing or resizing it with learned potentials", "space_group": "P-6m2", "cell": {"a": 7.556, "c": 4.096}, "sites": [["La", "1a", 0, 0, 0], ["Rh", "3j", 0.5345, 0.4655, 0], ["Rh", "3k", 0.2027, 0.7973, 0.5], ["Sn", "1c", "1/3", "2/3", 0], ["Sn", "3k", 0.8032, 0.1968, 0.5]]}}, "values": {"formation_energy_eV_per_atom": -0.592, "energy_above_hull_meV_per_atom": 14, "cohesive_energy_eV_per_atom": 5.1, "band_gap_eV": 0.0, "states_at_fermi_level_per_eV_per_atom": 0.38, "unenhanced_sommerfeld_coefficient_mJ_per_K2_per_mol_of_atoms": 0.89, "density_g_per_cm3": 10.08, "volume_Å3_per_atom": 18.45, "magnetic_order": "none", "formation_energy_with_spin_orbit_eV_per_atom": -0.589, "band_gap_with_spin_orbit_eV": 0.0, "states_at_fermi_level_with_spin_orbit_per_eV_per_atom": 0.38, "dimensions_of_bonding": 3, "is_polar": false, "nearest_neighbours_Å": {"Rh–Sn": 2.62, "La–Sn": 3.3}, "neighbours": {"La": "6 Sn at 3.30 Å and 12 Rh (6 at 3.35 and 6 at 3.81 Å)", "Rh1": "5 Sn (1 at 2.62 and 4 at 2.70 Å), 6 Rh (2 at 3.03 and 4 at 3.08 Å) and 2 La at 3.81 Å", "Rh2": "4 Sn (2 at 2.63 and 2 at 2.67 Å), 6 Rh (2 at 2.97 and 4 at 3.08 Å) and 2 La at 3.35 Å", "Sn1": "9 Rh (3 at 2.62 and 6 at 2.67 Å) [tricapped trigonal prism]", "Sn2": "6 Rh (2 at 2.63 and 4 at 2.70 Å), 2 Sn at 3.08 Å and 2 La at 3.30 Å"}, "lowest_mixture_of_other_formulas": [{"formula": "LaRh3Sn2", "space_group": "P6mm", "share_of_atoms": 0.545, "formation_energy_eV_per_atom": -0.762, "structure_is_by_analogy": true}, {"formula": "Rh2Sn", "space_group": "Pnma", "share_of_atoms": 0.273, "formation_energy_eV_per_atom": -0.373, "structure_is_from": "the Materials Project"}, {"formula": "RhSn", "space_group": "Pnma", "share_of_atoms": 0.182, "formation_energy_eV_per_atom": -0.488, "structure_is_by_analogy": true}], "energy_above_that_mixture_meV_per_atom": 14}, "notes_on_the_results": {"notes": ["The RhSn in the mixture lies 27 meV per atom below a measured form, which is in space group P2_13 (COD 1538742).", "The relaxed crystal is itself among the listed phases, one built by analogy with a form of LaRh₆Ge₄.", "No lower state came from starting with parallel spins."]}, "run_times": {"relaxation_and_ground_state": ["The learned potential PET-MAD, first guess at the structure, which DFT may not use (11 atoms): 12 s on 4 vCPUs (AMD EPYC).", "r²SCAN single point, 5 runs (11 atoms): from 12 s (225 k-points, light settings) to 28 s (588 k-points) on 4 vCPUs (AMD EPYC), summing to 1.7 min.", "r²SCAN relaxation (11 atoms, 225 k-points, 5 steps): 12 s on 16 vCPUs (AMD EPYC).", "r²SCAN single point with band energies (11 atoms, 270 k-points, bands at 120 k-points): 17 s on 16 vCPUs (AMD EPYC).", "r²SCAN single point with density of states (11 atoms, 112 k-points, 896-point k-mesh for the density of states): 25 s on 4 vCPUs (AMD EPYC).", "r²SCAN+SOC single point with density of states (11 atoms, 112 k-points, 896-point k-mesh for the density of states): 29 s on 16 vCPUs (AMD EPYC).", "Together these used 25 vCPU-minutes."]}}